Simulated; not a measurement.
{"formula": "SrBi2O6", "space_group": "P-31m", "property": "surface energy and band edges", "of": {"face": "(1 0 -1 1)", "termination": "O, with O at 0.23 Å and Bi at 0.65 Å beneath it as cut"}, "method": {"name": "r²SCAN on a slab, with HSE06 for the band edges that are marked so", "program": "dft", "known_error": "In our tests on ten faces, ionisation energies were on average 0.4 eV off in HSE06 and 0.8 in r²SCAN, and up to 1.1 and 1.7 too low (MgO), and seven faces' affinities 0.3 and 0.4 eV off on average, and up to 0.9 and 1.2; the surface energy is untested."}, "notes": ["The band edges are the crystal's own, and leave out the face's states in the gap.", "The cut breaks 5.0 Bi–O (2.11 Å) and 5.0 Sr–O (2.56 Å) bonds per nm², for the two new faces together.", "The slab is bare and stoichiometric. A learned potential (PET-OMat) chose its cut and starting positions, from which r²SCAN relaxed it, with its middle held. A reconstruction may have been missed.", "The values leave out spin–orbit coupling.", "The remaining notes are on the crystal's structure and ground state.", "The gap in r²SCAN is typically 20 to 30% too narrow, by our tests."], "caution": "The crystal's structure or ground state is in some doubt; see the notes after the results.", "values": {"surface_energy_J_per_m2": 0.78, "ionisation_energy_eV": 7.63, "electron_affinity_eV": 5.86, "ionisation_energy_hse06_eV": 8.47, "electron_affinity_hse06_eV": 5.7, "gap_at_face_eV": 1.27, "filled_surface_states_above_valence_top_eV": 0.5, "tensile_surface_stress_averaged_over_directions_N_per_m": 0.8, "outer_atoms_move_out_from_slab_middle_A": {"O": -0.07}}, "structure": {"cell": {"a": 5.571, "c": 5.368}, "sites": [["Sr", "1a", 0, 0, 0], ["Bi", "2d", "1/3", "2/3", 0.5], ["O", "6k", 0.3707, 0, 0.283]], "relaxed_in": "r²SCAN", "starting_structure": "a measured one from the Crystallography Open Database", "slab": {"atoms": 45, "thickness_A": 17.9, "surface_cell": {"a": 5.57, "b": 7.74, "gamma": 68.9}}}, "ground_state": {"method": "r²SCAN", "program": "dft", "energy_above_hull_meV_per_atom": 21, "magnetic_order": "none"}, "notes_on_the_results": {"notes": ["The remaining notes are on the crystal's structure and ground state.", "Learned potentials relaxed some other structures of this formula and put them higher, and DFT didn't calculate them, so one may still be lower."]}, "run_times": {"this_property": ["The learned potential PET-OMat, screening and relaxations of candidate slabs, 3 runs (at most 128 atoms): from 63 s (1 face) to 8.8 min (12 faces) on 16 vCPUs (AMD EPYC), summing to 11 min.", "r²SCAN relaxation in a fixed cell, 6 runs (cell with vacuum): from 32 s (27 atoms, 9 k-points, 5 steps) to 4.1 min (90 atoms, 6 k-points, 4 steps) on 16 vCPUs (AMD EPYC), summing to 11 min.", "r²SCAN single point, 8 runs (cell with vacuum): from 10 s (27 atoms, 12 k-points) to 93 s (72 atoms, 12 k-points) on 16 vCPUs, summing to 6.2 min.", "r²SCAN single point, 4 runs: from 5 s (9 atoms, 84 k-points) to 18 s (27 atoms, 6 k-points, cell with vacuum) on 4 vCPUs (AMD EPYC), summing to 42 s.", "r²SCAN single point with band energies, 3 runs (cell with vacuum): from 94 s (45 atoms, 12 k-points, bands at 29 k-points) to 8.0 min (90 atoms, 8 k-points, bands at 22 k-points) on 16 vCPUs (AMD EPYC), summing to 13 min.", "r²SCAN single point with band energies, 2 runs (9 atoms, bands at 1 k-point): 2 s (80 k-points) and 2 s (4×4×4 k-mesh) on 4 vCPUs (AMD EPYC).", "HSE06 single point with band energies (9 atoms, 80 k-points, bands at 1 k-point): 17 s on 16 vCPUs (AMD EPYC).", "HSE06 single point, 3 runs (6 k-points, cell with vacuum): from 3.1 min (27 atoms) to 18 min (54 atoms) on 16 vCPUs (AMD EPYC), summing to 32 min.", "Together these used 20 vCPU-hours.", "These runs were for 3 cuts of its faces together."]}}